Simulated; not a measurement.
{"material": "amorphous In₅₄Sn₄₀Si₆ oxide", "nominal_atomic_percent": {"In": 19.78, "O": 63.37, "Si": 2.2, "Sn": 14.65}, "how_its_cells_were_made": "The learned potential PET-MAD-S 1.6 cooled 6 melts of about 101 atoms (starting temperature 3300 to 4000 K) at 73 to 88 K/ps, with its pressure corrected to DFT's, to 45% of their starting temperature, and then to 300 K in a few ps. VASP, in r²SCAN+rVV10 without spin, then relaxed each glass's atoms and volume at 0 K. Springs kept the hot anions from pairing. So fast a quench leaves more disorder than a real glass has, and the composition may really crystallise or unmix.", "cell": "Number 6 of 6. One cell's values scatter about the glass's.", "atoms_in_the_cell": {"In": 20, "O": 64, "Si": 2, "Sn": 15}, "structure": {"method": "A learned potential's quench, last relaxed in r²SCAN+rVV10 by our DFT code.", "cubic_cell_side_angstrom": 10.924, "positions_angstrom": {"In": [[10.76, 8.99, 6.2], [10.17, 4.89, 4.5], [5.2, 6.64, 7.93], [8.07, 6.53, 6.61], [1.88, 1.83, 1.95], [8.13, 0.35, 7.25], [5.1, 8.54, 10.86], [2.66, 8.2, 2.77], [4.99, 10.66, 2.56], [2.96, 6.3, 10.79], [5.25, 9.18, 5.66], [1.83, 3.47, 9.35], [10.27, 3.08, 7.08], [8.24, 10.33, 1.36], [3.93, 1.2, 8.16], [6.53, 3.34, 7.51], [9.1, 2.68, 9.86], [7.78, 5.58, 10.74], [2.42, 10.73, 5.03], [3.16, 9.15, 8.2]], "O": [[9.68, 9.63, 8.01], [9.15, 7.94, 5.46], [3.35, 5.52, 6.82], [10.0, 5.21, 6.67], [1.81, 5.73, 1.55], [2.95, 8.32, 0.63], [6.1, 10.28, 0.68], [10.59, 3.96, 8.98], [9.33, 3.52, 0.83], [6.47, 7.79, 4.41], [7.81, 1.34, 0.09], [5.04, 8.36, 2.04], [3.25, 3.73, 4.86], [4.23, 3.06, 7.22], [0.64, 8.45, 1.74], [7.69, 6.67, 1.72], [1.49, 9.31, 9.35], [1.08, 10.59, 6.79], [9.93, 1.39, 8.42], [7.01, 10.46, 3.14], [4.0, 7.48, 9.32], [0.96, 7.38, 7.19], [8.11, 5.34, 4.92], [0.83, 3.56, 2.87], [6.7, 7.32, 10.02], [6.06, 1.43, 8.21], [1.54, 8.58, 4.78], [10.51, 2.84, 5.07], [3.92, 7.93, 6.63], [9.07, 6.83, 8.55], [4.74, 5.81, 1.14], [4.7, 1.98, 10.59], [1.45, 5.69, 9.53], [3.82, 1.09, 3.91], [3.82, 10.61, 6.68], [8.27, 2.4, 6.8], [9.46, 10.7, 5.24], [8.97, 8.8, 0.09], [5.9, 1.95, 2.36], [3.45, 6.54, 3.85], [3.68, 4.42, 9.98], [4.48, 10.28, 9.43], [6.26, 3.1, 5.2], [9.2, 1.12, 2.33], [7.44, 10.39, 9.09], [9.96, 6.08, 0.1], [7.66, 4.06, 9.24], [8.26, 3.39, 3.49], [6.8, 8.04, 7.45], [6.94, 10.29, 5.85], [1.63, 3.53, 7.13], [2.01, 1.37, 8.92], [2.78, 10.92, 1.46], [5.89, 4.83, 3.51], [6.73, 4.02, 0.86], [1.05, 0.67, 3.62], [3.88, 9.5, 4.02], [6.37, 5.31, 7.01], [9.17, 9.01, 2.8], [3.57, 3.42, 2.26], [1.19, 3.08, 0.36], [0.11, 0.13, 10.79], [10.22, 5.84, 2.68], [1.22, 5.56, 4.8]], "Si": [[3.07, 3.95, 6.51], [7.15, 4.2, 4.35]], "Sn": [[8.0, 9.27, 4.42], [1.47, 9.73, 0.44], [8.15, 8.55, 9.11], [9.67, 7.49, 1.61], [10.13, 1.21, 4.06], [4.79, 3.77, 0.58], [2.35, 6.94, 5.73], [0.4, 0.01, 8.75], [2.37, 4.86, 3.29], [6.08, 0.62, 10.06], [5.91, 6.72, 2.69], [7.78, 2.54, 1.77], [10.85, 5.98, 8.36], [0.07, 4.61, 1.18], [4.79, 2.76, 3.86]]}}, "density": {"method": "The volume that VASP's r²SCAN+rVV10 gave after the learned potential's quench.", "known_error": "It was 4% from the measured density (root mean square) in 45 oxide glasses and dense films.", "g_per_cm3": 6.57}, "thermal_conductivity": {"method": "Calculated by the harmonic theory of Allen and Feldman, in r²SCAN+rVV10 without spin, by our plane-wave PAW DFT code. That relaxed the cell's atoms again at its volume, to 0.003 eV/Å, and found its force constants by perturbation theory, at 500 eV and Γ. They were interpolated to 4×4×4 wavevectors, with the long-ranged forces of the Born charges. A mode's diffusivity sums its couplings to the others by the heat flux, and we gave that sum's delta function a Gaussian's standard deviation of 1 meV, which is four spacings of the lower half of the modes. The modes have Bose–Einstein statistics, and the structure is frozen at every temperature. Anharmonicity, the long free paths of sound waves, any electrons' heat and a film's interfaces are left out.", "known_error": "It usually reads low, and it failed its check on films. For about 55 bulk oxide glasses at room temperature, it gave a median 0.8 of the measured value, and 0.65 to 1.1 for eight in ten. About a quarter of those were measured as diffusivities, which we multiplied by our own heat capacities. For 19 oxide and nitride films the median was 0.8 too, but that range was 0.5 to 1.6, and it predicted the changes between one laboratory's films no better than assuming none. In–Zn and In–Ga–Zn oxides read 0.45 to 0.75, and no oxide of Hf or Zr could be checked. Other temperatures are nearly unchecked, and the cold values can be much lower still, as Si₃N₄'s was at 100 K.", "at_300_k_w_per_m_k": 0.81, "along_x_y_and_z_at_300_k_w_per_m_k": [0.766, 0.852, 0.812], "by_temperature_w_per_m_k": {"100 K": 0.459, "150 K": 0.601, "200 K": 0.698, "250 K": 0.764, "300 K": 0.81, "400 K": 0.865, "500 K": 0.895, "600 K": 0.912}}, "dielectric_response": {"method": "Perturbation theory in r²SCAN+rVV10 by our DFT code, on a shifted 2×2×2 mesh, with the ions' part from the harmonic modes at Γ. One soft mode can dominate that part in a cell.", "known_error": "These weren't themselves checked against measurements. In 356 oxide cells both constants were a median 2% above those of a method in VASP, whose static constant erred by about 25% against measured oxides. That one was 1.6 to 1.8 times too high for five of nine films with much La or Zr, and only 0.4 to 0.6 of the four highest measured constants, those of Nb₂O₅, SrTa₂O₆, LaLuO₃ and a bismuth borate.", "electronic_dielectric_constant": 4.29, "static_dielectric_constant": 16.4, "mean_born_charges_e": {"In": 3.36, "O": -2.1, "Si": 3.33, "Sn": 4.03}}, "run_times": ["r²SCAN+rVV10 relaxation, perturbation theory with a field and Allen–Feldman sums in our DFT code (101 atoms): 654 s on 16 vCPUs (AMD EPYC)."]}